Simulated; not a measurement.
{"formula": "MgZn3S4", "space_group": "Pm", "property": "piezoelectric response", "method": {"name": "r²SCAN, from the Berry phases and stresses of strained cells, the Born charges and the vibrations at Γ, at 0 K", "program": "dft", "known_error": "In our tests of r²SCAN on three crystals like wurtzite, d₃₃ was 2 to 20% from the measured one, and a soft crystal's coefficients, or those whose electrons' and atoms' parts largely cancel, can be much further off."}, "notes": ["The coefficients are the independent ones of one domain, in Voigt's notation, with x along a and y in the plane of a and b. e is for a held strain, and d for a free crystal.", "The remaining notes are on the crystal's structure and ground state.", "The gap in r²SCAN is typically 20 to 30% too narrow, by our tests."], "structure": {"cell": {"a": 6.308, "b": 3.856, "c": 6.694, "beta": 90.03}, "sites": [["Mg", "1a", 0, 0, 0], ["Zn", "1a", 0.4992, 0, 0.6632], ["Zn", "1b", 0.4993, 0.5, 0.17], ["Zn", "1b", 1, 0.5, 0.5004], ["S", "1a", 0.1276, 0, 0.6577], ["S", "1a", 0.6125, 0, 0.9988], ["S", "1b", 0.1301, 0.5, 0.1768], ["S", "1b", 0.6271, 0.5, 0.5006]], "relaxed_in": "r²SCAN", "starting_structure": "a calculated one from the Alexandria database"}, "values": {"largest_longitudinal_e_C_per_m2": 0.28, "largest_longitudinal_d_pC_per_N": 3.6, "largest_shear_d_pC_per_N": 6.7, "size_of_hydrostatic_d_pC_per_N": 0.4, "largest_longitudinal_g_mV_m_per_N": 49.8, "largest_thickness_coupling_k2_percent": 0.8, "largest_shear_thickness_coupling_k2_percent": 1.9, "largest_clamped_film_e31f_C_per_m2": 0.28, "largest_harvesting_figure_GPa": 1.1, "e_C_per_m2": {"e11": -0.28, "e12": 0.17, "e13": 0.18, "e15": 0.0, "e24": 0.1, "e26": 0.15, "e31": 0.0, "e32": 0.07, "e33": -0.08, "e35": 0.15}, "d_pC_per_N": {"d11": -3.4, "d12": 1.8, "d13": 2.1, "d15": 0.0, "d24": 3.4, "d26": 5.8, "d31": 0.1, "d32": 1.1, "d33": -1.2, "d35": 5.7}, "elastic_constants_GPa": {"C11": 133, "C12": 44.5, "C13": 46.2, "C22": 116, "C23": 55.4, "C33": 115, "C44": 28.4, "C55": 25.7, "C66": 25.3, "C15": 0.0, "C25": 0.3, "C35": -0.4, "C46": 0.0}}, "ground_state": {"method": "r²SCAN", "program": "dft", "energy_above_hull_meV_per_atom": 19, "magnetic_order": "none"}, "notes_on_the_results": {"notes": ["The longitudinal e is largest in size along a, at −0.28 C/m². Of that, +0.64 comes from the electrons with the atoms held, and −0.92 from the atoms' shifts, to which the vibration at 275 cm⁻¹ (74% S and 23% Zn, by kinetic energy) gives −0.47.", "A plate's most nearly longitudinal thickness vibration has a coupling k² of up to 0.8%, with the plate's normal along a. Along it, the static permittivity with the cell held is 8.2, and the stiffness against stretching is 133 GPa. A shear thickness vibration's k² is up to 1.9%, with the normal along (x, y, z) = (−0.83, 0.00, 0.55). Its motion is along (x, y, z) = (0.46, 0.00, 0.89), with an e of 0.22 C/m² in size and a stiffness at zero field of 36.1 GPa. The static permittivity along that normal is 8.1.", "In a film that its substrate holds in the plane, the transverse coefficient e₃₁,f, which is the charge on its faces for a stretch in the plane, is up to 0.28 C/m² in size, with the film's normal along (x, y, z) = (−1.00, 0.00, 0.02). With that normal, e₃₁,f is −0.28 C/m² for a stretch along (x, y, z) = (0.02, 0.00, 1.00), against −0.26 for one across that. Of the −0.28, +0.54 comes from the electrons with the atoms held, and −0.82 from the atoms' shifts. The harvesting figure e₃₁,f²/ε is up to 1.1 GPa, with the normal along (x, y, z) = (−1.00, 0.00, 0.02), where the film's relative permittivity is 8.2.", "In size, the largest longitudinal d is 3.6 pC/N, along (x, y, z) = (0.42, 0.78, 0.47). The largest voltage coefficient g of a plate with electrodes on its faces, which is d over the free crystal's permittivity, both along its normal, is 49.8 mV m/N, along (x, y, z) = (0.42, 0.78, 0.47). The largest shear coefficient of any cut is 6.7 pC/N in size, with the field along b, and the shear in a plane that contains the field. The hydrostatic coefficient, which is the polarisation that an equal pressure on all sides gives, is 0.4 pC/N in size."]}, "run_times": {"this_property": ["r²SCAN DFPT Γ-point phonons, permittivity and Born charges with their ground state (8 atoms, 90 k-points, further k-points of its own for the field's response): 26 s on 16 vCPUs (AMD EPYC).", "r²SCAN single point with Berry-phase polarisation, 9 runs (8 atoms, 112 k-points): 25 to 42 s each on 4 vCPUs (AMD EPYC), summing to 4.8 min.", "Together these used 26 vCPU-minutes."]}}